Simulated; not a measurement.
{"formula": "Cs2KPuO5", "space_group": "Immm", "property": "refractive index and optical absorption", "method": {"name": "r²SCAN by independent particles, moved to HSE06's gap, without excitons, local fields, phonons or spin–orbit coupling", "program": "dft", "known_error": "We have no test on magnets, and in our tests on 54 other crystals with direct gaps over 1.2 eV, it missed the refractive index measured below the gap by 3% on average."}, "notes": ["In a magnet one shift for all transitions is crude, and those within an ion's own shell, which colour many such crystals, are missing. With Pu, spin–orbit coupling could lower the edge by anything from almost nothing to about 1.2 eV, and no value from this spectrum is corrected for that. If p, d or f levels of Pu form a band edge, spin–orbit coupling mixes them, which can brighten a weak or forbidden transition, though not one that parity forbids, and can shrink the spread between polarisations. r²SCAN misplaces the f levels of Pu, so the transitions from or to them are unreliable.", "Spin–orbit coupling, which is left out, splits a partly filled f shell, and may change the gap and this spectrum markedly.", "The onsets share the error of HSE06's gap. We have no test on such magnets, and in our tests on four magnetic dioxides of actinides HSE06 missed the measured gap by 0.3 eV on average.", "The remaining notes are on the crystal's structure and ground state.", "A partly filled 5f shell has several states in r²SCAN, and a calculation can end in one that is up to 0.1 eV per atom above the lowest, with another gap and another ranking of the magnetic orders.", "r²SCAN puts the filled 5f levels of plutonium too high and the empty ones too low, so the real gap may be much wider than r²SCAN's, as it was by 1.5 to 2 eV in our tests of three dioxides.", "With spin–orbit coupling a gap in r²SCAN is usually too narrow, so it needn't be nearer the real one than the gap without.", "r²SCAN can choose the wrong magnetic order, or give one to a crystal that really has none."], "caution": "The crystal's structure or ground state is in some doubt; see the notes after the results.", "values": {"refractive_index_at_long_wavelengths": 1.94, "electronic_permittivity": 3.77, "refractive_index_at_589_nm": 2.02, "refractive_index_at_589_nm_by_polarisation": {"along a": 2.05, "along b": 1.99, "along c": 2.03}, "birefringence_at_long_wavelengths": 0.036, "birefringence_at_589_nm": 0.058, "abbe_number": 13, "onset_of_direct_absorption_at_1_per_μm_eV": 3.35, "onset_above_band_gap_eV": 0.22, "onset_of_direct_absorption_at_10_per_μm_eV": 3.47, "direct_absorption_at_589_nm_per_μm": 0, "efficiency_of_an_ideal_solar_cell_0.5_μm_thick_by_direct_absorption_percent": 2.0}, "structure": {"cell": {"a": 4.327, "b": 6.291, "c": 13.759}, "sites": [["Cs", "4i", 0, 0, 0.2768], ["K", "2b", 0, 0.5, 0.5], ["Pu", "2d", 0.5, 0, 0.5], ["O", "2c", 0.5, 0.5, 0], ["O", "8l", 0, 0.2834, 0.0997]], "relaxed_in": "r²SCAN", "starting_structure": "a calculated one from the Alexandria database"}, "ground_state": {"method": "r²SCAN", "program": "dft", "energy_above_hull_meV_per_atom": 9, "magnetic_order": "antiferromagnetic"}, "notes_on_the_results": {"notes": ["Every transition is moved up by 1.27 eV, which makes the least direct gap 3.14 eV, as in HSE06. That is also its band gap, to within 0.02 eV.", "The transition across r²SCAN's least direct gap is forbidden or nearly so: its Kane energy 2|p|²/m is under 0.01 eV. No transition at that point up to 3.0 eV higher has a mean Kane energy of 1 eV.", "Some polarisation reaches 1 per μm at 3.30 eV, and at 3.57 eV all of them do, a spread of 0.27 eV. By axis, it is first reached at 3.30 eV along a, 3.45 eV along b and 3.57 eV along c.", "Up to 10 eV, the mean ε₂, smoothed by 0.1 eV, has 6 peaks, of which the lowest in energy and the most prominent are 3.2 at 3.7 eV, 5.2 at 7.1 eV, 4.3 at 8.3 eV and 3.4 at 8.9 eV.", "Sunlight (AM1.5G) offers 1.3 mA/cm² above the band gap of 3.13 eV, of which a film 500 nm thick on a mirror, with no reflection at its front, absorbs 0.8. With only the radiative loss of a perfect absorber with that gap, a film's efficiency would be 2.0%.", "The remaining notes are on the crystal's structure and ground state.", "The ground state's moments on plutonium are the spins alone, without the orbital moments that spin–orbit coupling brings. The real moments on plutonium, and their order, may be quite different, or they may vanish."]}, "run_times": {"this_property": ["HSE06 single point with band energies, 2 runs (18 atoms, 3×3×3 k-mesh, bands at 8 k-points, spin-polarised): 5.1 to 8.7 min each on 16 vCPUs.", "PBEsol+U single point, 2 runs (18 atoms, 8 k-points, spin-polarised): 7 to 22 s each on 4 vCPUs.", "PBEsol+U search for the lowest filling of the orbitals (18 atoms, 8 k-points, spin-polarised, light settings): 6 s on 4 vCPUs (AMD EPYC).", "r²SCAN single point with independent-particle optics, 2 runs (18 atoms, 120 k-points, spin-polarised): 21 s (1 k-point for the optics, 54 empty bands) and 13 min (96 empty bands, k·p interpolation between the k-points) on 16 vCPUs (AMD EPYC).", "Together these used 7.3 vCPU-hours."]}}